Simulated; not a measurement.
{"step": "HCl* + O* → OH* + Cl*", "face": "θ-CuAl₂(001)", "about": "Part of a network of reactions for the thermal atomic layer deposition of CuAl2 on itself. The slab was cut from the crystal at rev-vdW-DF2's lattice (a = 6.044, c = 4.870 Å), and is 7.1 Å thick, with its lowest 55% of atoms held and Al outermost. In rev-vdW-DF2 it had the lowest surface energy of 29 endings of 9 low-index faces that aren't polar, each in its smallest cell, at chemical potentials midway between those of the film's equilibria with its two neighbouring solids. In rev-vdW-DF2's tests of this slab with Cl, CO and an adatom, a finer k-mesh than the energies' moved an energy of adsorption by up to 0.07 eV (5.8%), a wider cell (where the site was the same) by 0.02 eV (1.8%), and more held layers by 0.10 eV (8.0%), where the percentages are of those energies' mean size. The film is taken to be this form of the crystal, though it may grow in another, or be amorphous.", "method": "Plane-wave PAW DFT in our DFT code. rev-vdW-DF2 made the structures and vibrations, from starts that learned potentials proposed, and r²SCAN+rVV10, optB88-vdW and RPBE are single points on those structures. optB88-vdW is close kin to rev-vdW-DF2, so their agreement shows little, and RPBE has no dispersion, so it binds large fragments too weakly. A star marks what is adsorbed. Each fragment is alone in its cell on a clean face, where a film that grows is crowded and rough. Energies are electronic, with no zero-point energy unless they say so. The slab is Al64Cu24, with its lowest 48 atoms held, in a cell of 1.46 nm² by 25 Å, with a dipole correction. Its k-mesh is 3×3 for structures and 3×3 for energies, which are extrapolated from a Gaussian smearing of 0.2 eV. Each energy had a search for lower electronic states. rev-vdW-DF2's also tested for a magnet, and the other methods have spin only where it found one. Wavenumbers are with the slab held still, so by the reduced mass the stretch of a bond to one of its atoms is too low, by up to about half where that atom is much the lighter. Reactants and products are each at their lowest found, and apart, from runs that aren't among those timed here. Atoms count as bonded within 1.22 times the sum of their covalent radii plus 0.1 Å, and hollows of different stacking aren't told apart.", "search": "The learned potential PET-MAD began 18 scans and 40 guesses with the bonds half made, and refined the lowest, which it also tried at 24 other places. Another learned potential climbed from 32 copies of the lowest tops. DFT tried 2 of the lowest paths, and a lower one may exist. Moves between sites and conformers are taken to be faster than the step. One calculator jumped between all these structures, which is the likely cause of any warning on its trajectory's energy.", "known_errors": ["Against 15 barriers of small molecules on Ru, Rh, Ir and NiAl, derived from measurements (three are those of functionals that match molecular beams, one of them RPBE), the mean absolute error was 0.41 eV (46% of the mean size) in rev-vdW-DF2, 0.50 (55%) in r²SCAN+rVV10, 0.35 (39%) in optB88-vdW and 0.16 (18%) in RPBE. On average rev-vdW-DF2 put the 7 from the gas 0.56 eV (77%) too low, the 5 splittings on the surface 0.29 eV (31%) too low and the 3 recombinations 0.28 eV (22%) too high. In rev-vdW-DF2, 29 differences between them of over 0.2 eV (0.87 on average) were 58% off, and 86% had the right sign. So rev-vdW-DF2 missed our pass mark (0.2 eV and 25%, with differences under 50% off and 85% right in sign). RPBE met it. Trends between faces are barely tested. No measured case had a halogen, a precursor or a large ligand, or was on Mo or a silicide.", "A random 162 steps were searched again on PET-MAD alone, about three times as hard and from another seed. In rev-vdW-DF2 its top was over 0.1 eV lower (about 14% of a typical barrier) in 24, and that much higher in 11. Only 10 of the lower ones were converged saddles that lead to the products, and those were at most 0.5 eV lower.", "As a test of the program alone, VASP made r²SCAN+rVV10 single points on the same structures for 1099 steps of smaller fragments without spin. Its barriers differed from our DFT code's by a mean 0.004 eV (0.6% of their mean size), and by at most 0.03."], "outcome": "On the lowest proposed path DFT found no saddle, and its start relaxed straight to the products. The top is no stationary point: DFT relaxed it with its reacting coordinates held where PET-MAD's path was highest, and with springs on any other bond within the adsorbate that was about to part.", "top_above_the_reactants_eV": {"rev-vdW-DF2": -0.1, "r²SCAN+rVV10": -0.11, "optB88-vdW": -0.1, "RPBE": 0.03, "range": "0.14 eV, of values near zero (0.01 eV without RPBE)"}, "reaction_energy_eV": {"rev-vdW-DF2": -0.77, "r²SCAN+rVV10": -0.94, "optB88-vdW": -0.76, "RPBE": -0.69, "range": "0.25 eV, 32% of their mean size (0.18 eV without RPBE)", "signs": "agree"}, "rates": {"about": "By transition-state theory, at kT/h over the highest in free energy of the top and the two sides, with no tunnelling, diffusion or count of equivalent paths. Where two fragments meet, a constant is per site, and is to be multiplied by both coverages. The adsorbate's atoms vibrate harmonically on a rigid slab, with imaginary modes and those under 50 cm⁻¹ raised to that, which understates the entropy of what is loosely bound.", "°C": [200, 300, 400], "forward": {"rev-vdW-DF2_zero_point_change_to_the_top_eV": 0.02, "rev-vdW-DF2_prefactor_over_the_top_at_300_°C_per_s": "8.7e+11", "log10_rate_constant_per_s": {"rev-vdW-DF2": [12.7, 12.6, 12.5], "r²SCAN+rVV10": [12.9, 12.7, 12.6], "optB88-vdW": [12.7, 12.6, 12.5], "RPBE": [11.4, 11.5, 11.6], "range": [1.5, 1.2, 1.0], "range_without_RPBE": [0.2, 0.1, 0.1]}}, "backward": {"rev-vdW-DF2_zero_point_change_to_the_top_eV": -0.09, "rev-vdW-DF2_prefactor_over_the_top_at_300_°C_per_s": "3.0e+12", "log10_rate_constant_per_s": {"rev-vdW-DF2": [6.2, 7.3, 8.1], "r²SCAN+rVV10": [4.5, 5.9, 6.9], "optB88-vdW": [6.3, 7.4, 8.2], "RPBE": [5.7, 6.9, 7.7], "range": [1.8, 1.5, 1.3], "range_without_RPBE": [1.8, 1.5, 1.3]}}}, "in_rev-vdW-DF2": {"apart": {"HCl*": "no bond to the slab", "O*": "O to 3 Al", "Cl*": "Cl to 1 Al", "OH*": "O to 2 Al"}, "along_the_path": {"top": {"eV_against_the_top_on_the_structures_mesh": 0.0, "parting_Cl1–H2_Å": 1.32, "forming_H2–O3_Å": 1.84, "bonded": "O to 3 Al"}, "after": {"eV_against_the_top_on_the_structures_mesh": -0.94, "parting_Cl1–H2_Å": 2.02, "forming_H2–O3_Å": 1.0, "bonded": "Cl to 1 Al; O to 2 Al"}}, "at_the_top": {"bonds_to_the_slab_Å": {"O3–Al(s)": [1.86, 1.86, 2.03]}, "own_bonds_Å": {"Cl1–H2": 1.32}, "bader_charge_e": -1.8, "bader_charges_e": {"Cl1": -0.4, "H2": 0.34, "O3": -1.75}, "work_function_eV": {"clean": 4.06, "with_it": 4.18}, "largest_move_of_a_slab_atom_Å": 0.53, "wavenumbers_cm-1": "21 25 84 254 415 417 509 518 2461", "structure_Å": "Cl1 0.00 0.00 3.05; H2 0.81 0.81 2.40; O3 1.64 1.65 0.99; Al(s) 2.26 0.22 -0.03; Al(s) 2.97 2.97 0.23; Al(s) 0.20 2.28 -0.01"}}, "notes": ["In rev-vdW-DF2, r²SCAN+rVV10, optB88-vdW the top lies below the reactants or the products, so the barrier is only the rise to the higher of those."], "notes_on_the_results": {"doubts": ["The minimum just after the top lies 0.27 eV below the products apart, so the way back from there is that much higher."]}, "run_times": ["a search for a fragment's poses with the learned potential PET-MAD (90 atoms): 211 s on 16 vCPUs (AMD EPYC).", "a search for a step's saddles with the learned potential PET-MAD (91 atoms): 2,012 s on 16 vCPUs (AMD EPYC).", "rev-vdW-DF2 search for a saddle and its ends in our DFT code, with the learned potential PET-MAD choosing the steps, 2 runs (91 atoms): 345 to 1,283 s each on 16 vCPUs (AMD EPYC).", "rev-vdW-DF2 relaxation of a slab in our DFT code (88 atoms): 45 s on 16 vCPUs (AMD EPYC).", "rev-vdW-DF2 single point on a slab in our DFT code, with a search for lower electronic states, 3 runs (88 to 91 atoms): 29 to 295 s each on 16 vCPUs (AMD EPYC).", "r²SCAN+rVV10 single point on a slab in our DFT code, with a search for lower electronic states, 2 runs (88 to 91 atoms): 112 to 233 s each on 16 vCPUs (AMD EPYC).", "optB88-vdW single point on a slab in our DFT code, with a search for lower electronic states, 2 runs (88 to 91 atoms): 32 to 60 s each on 16 vCPUs (AMD EPYC).", "RPBE single point on a slab in our DFT code, with a search for lower electronic states, 2 runs (88 to 91 atoms): 34 to 38 s each on 16 vCPUs (AMD EPYC).", "searches for saddles and their ends with a learned potential, and not DFT (91 atoms): 20 s on one shared H100.", "rev-vdW-DF2 force constants of an adsorbate by finite differences in our DFT code (91 atoms): 465 s on 16 vCPUs (AMD EPYC)."]}